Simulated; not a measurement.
{"film": "amorphous Ga–Zn oxide (Ga:Zn = 5:1)", "defect": "an oxygen vacancy", "method": "Plane-wave PAW DFT in VASP 6.6.1, with the potentials In_d, Ga_d_GW, Zn, O and H, at 450 eV, in a periodic amorphous cell of about 72 metal atoms, made self-consistent at the one k-point (¼, ¼, ¼). Each run begins with a rough one in PBEsol, which in a charged cell gives a BRMIX warning, as it starts from neutral atoms. Every run is a single point at a structure that r²SCAN relaxed in our DFT code, in a cell that a learned potential had quenched. A defect's structure is a minimum from a search about one site. It needn't be the lowest there, nor its charge the stable one. The cell has one defect for about 100 O, and a uniform background cancels any charge. Its O are matched to the perfect film's by the least movement, which also names any vacant site, and a distance from the defect is from the nearest of that site and its H. r²SCAN and LAK are meta-GGAs, and HSE06 is a screened hybrid. A shift is a core electron's binding energy, as XPS sees it, less its element's mean in the perfect cell. An initial-state shift has no hole, and is that of the depth of r²SCAN's 1s level, for the metals too. A shift with the hole comes from the cost in total energy of taking an electron from one atom's O 1s, In 3d, Ga 2p or Zn 2p shell and out of the cell, while the valence electrons relax, without spin, and the atoms and the other core electrons are held. That cost less the 1s level's depth is set against its mean over eight O, or two atoms of that metal, drawn at random from the perfect cell, and the difference is added to the initial-state shift. A defect's cell is aligned with the perfect one on the levels of the half of the atoms that lie furthest from the defect. The atoms described are any hydroxyl's O, the nearest metal to any H on metal and, where electrons are trapped, the nearby metal or pair of metals whose spheres gain most s electrons in r²SCAN. Beside an H, those must also match the metals that hold the electrons in our DFT code. If that leaves no O or no metal, the most changed one is added, which is that within 4 Å whose 1s level the defect moves most, up or down. In, Ga and Zn count as bonded to O within 2.65, 2.35 and 2.5 Å, and to H within 2.45, 2.2 and 2.25, and H to O within 1.3.", "film's_making": "The film is modelled by 8 cubic, periodic and stoichiometric cells of 174 atoms, with no surface and no hydrogen of their own. A learned potential cooled each from a melt, at 10 K/ps from 1,900 to 700 K, at no pressure. r²SCAN relaxed the cells to zero pressure, though a cube keeps a shear stress of about 1 GPa, and aged them: it put a vacancy (neutral, and +2) or a proton at each O, or a hydride beside each metal atom, relaxed, undid that and relaxed again, and kept any form that was over 0.04 eV lower with no O–O or metal–metal bond. A wider search can still find lower ones. A sputtered or ALD film isn't made so, and its structure may differ.", "known_errors": "An initial-state shift can have the wrong sign beside a defect: in our first 450 or so defects, r²SCAN's hole added 0.4 to 1.0 eV at a hydroxyl, and took 0.3 to 1.0 eV from a metal with trapped electrons, 0.2 ± 0.1 from a hydride's metal and 0.1 ± 0.2 from an O beside a vacancy. Beside a charged defect that was alone, with no free carriers, the shifts would be roughly 0.2 eV higher for each positive charge and lower for each negative one, which can be 100% of them, and that isn't added. The few drawn atoms leave the zero of the shifts with a hole unsure by about 0.04 eV, or 8% of a shift of 0.5 eV. In five defects' cells, a cutoff of 600 eV or four k-points moved r²SCAN's shifts by at most 0.01 eV, or 2% of their mean size. Between gases, such shifts were within about 5% of those of PySCF with all electrons, though each metal had only two or three gases. No larger cell was tried, and no second code has repeated a film.", "lab_check": "Against hydroxyls' measured O 1s shifts in eight crystalline hydroxides and oxyhydroxides, r²SCAN's were 14% (0.16 eV) off on average, mostly too small, which passes our bar of 25%. LAK's and HSE06's were 12% off. In amorphous InGaZnO₄, ZnGa₂O₄ and ZnAl₂O₄, seven separations of O 1s from a metal's line, less the same in that metal's own oxide, were 92% (0.23 eV) off in r²SCAN, which misses that bar, though the sources themselves scatter by 0.1 to 0.3 eV. The shifts of metal–metal bonds in GaSe and InSe had the right sign and were 33% too small, but are too few for a test. No shift at a vacancy or a hydride was checked.", "series": "XPS shifts: oxygen vacancies in amorphous Ga–Zn oxide (Ga:Zn = 5:1)", "cell": {"name": "cell 8, site 146", "atoms_with_no_defect": "Ga60 Zn12 O102", "side_Å": 12.8, "film's_density_g/cm³": 5.2}, "charge": "0", "metals_about_the_vacant_site_in_the_perfect_film": "Ga2Zn", "atoms_within_4_Å_of_the_defect_or_described_below,_by_their_numbers_in_this_cell,_xyz_in_Å": "the vacant site: 0.00 0.00 0.00; Ga 24: 0.76 0.84 0.60; Zn 67: 0.89 -1.58 -0.34; Ga 7: -2.13 0.80 -0.83; O 79: -1.37 -0.47 -1.98; O 85: -0.68 1.98 1.32; O 109: -2.78 0.12 0.72; O 86: 1.92 2.20 -0.13; Ga 35: -1.82 0.57 2.23; O 121: -0.90 -0.95 2.70; O 143: 1.70 0.94 2.31; O 149: -1.34 2.47 -1.21; O 81: -0.54 -2.98 -0.91; O 112: 2.50 -1.33 -1.57; O 80: 0.65 1.18 -3.14; Zn 68: 0.90 -0.57 3.29; Zn 65: 1.38 2.51 -1.98; O 96: 3.32 -0.97 1.04; Ga 34: -0.95 0.31 -3.63; O 130: 1.89 -3.23 0.57; Ga 15: -1.06 3.71 0.23; Ga 5: 3.49 0.71 1.70; Ga 55: -2.33 -1.99 -2.57", "atoms": [{"line": "O 1s of atom 79", "is": "the most changed O within 4 Å", "neighbours_(and_how_many_O_each_metal_has)": "Ga at 1.87 Å (4 O), Ga at 1.88 Å (5 O), Ga at 1.89 Å (4 O)", "from_the_defect_Å": 2.45, "in_the_perfect_film": "Ga at 1.85 Å (4 O), Ga at 1.85 Å (4 O), Ga at 1.89 Å (5 O)", "moved_from_there_Å": 0.22, "initial-state_shift_in_r²SCAN_eV": 0.37, "of_which_the_change_from_the_perfect_film_eV": 0.44, "shift_with_the_hole_eV": {"r²SCAN": 0.34, "LAK": 0.33, "HSE06": 0.37}}, {"line": "Ga 2p of atom 24", "is": "a metal with a share of the trapped electrons", "neighbours": "O at 1.93, 1.95 and 1.97 Å; nearest metal Zn at 2.60 Å", "from_the_defect_Å": 1.29, "in_the_perfect_film": "O at 1.79, 1.81, 1.84 and 1.88 Å; nearest metal Ga at 2.71 Å", "moved_from_there_Å": 0.56, "s_electrons_gained_in_r²SCAN": 0.13, "initial-state_shift_in_r²SCAN_eV": -0.24, "of_which_the_change_from_the_perfect_film_eV": 0.1, "shift_with_the_hole_eV": {"r²SCAN": -0.73, "LAK": -0.69, "HSE06": -0.77}}, {"line": "Zn 2p of atom 67", "is": "a metal with a share of the trapped electrons", "neighbours": "O at 2.05, 2.08 and 2.13 Å; nearest metal Ga at 2.60 Å", "from_the_defect_Å": 1.84, "in_the_perfect_film": "O at 1.97, 2.00, 2.02 and 2.09 Å; nearest metal Ga at 3.12 Å", "moved_from_there_Å": 0.2, "s_electrons_gained_in_r²SCAN": 0.05, "initial-state_shift_in_r²SCAN_eV": 0.27, "of_which_the_change_from_the_perfect_film_eV": 0.58, "shift_with_the_hole_eV": {"r²SCAN": -0.17, "LAK": -0.19, "HSE06": -0.21}}], "other_atoms_within_4_Å": {"columns": "the atom (and its neighbours), its distance from the defect in Å, its initial-state shift in r²SCAN, and the change in that from the perfect film, in eV", "rows": ["Ga 7 (4 O, was 5 O) 2.43 0.25 0.25", "O 85 (Ga3Zn, was Ga2Zn) 2.48 0.03 0.17", "O 109 (Ga2Zn) 2.87 0.18 0.29", "O 86 (Ga2Zn, was Ga3) 2.92 -0.07 -0.28", "Ga 35 (4 O) 2.93 -0.06 0.05", "O 121 (Ga2Zn) 3.00 -0.47 0.08", "O 143 (Ga2Zn2) 3.02 0.01 0.21", "O 149 (Ga3, was Ga3Zn) 3.06 0.32 -0.15", "O 81 (Ga2Zn) 3.17 -0.31 0.09", "O 112 (Ga2Zn) 3.24 -0.36 0.05", "O 80 (Ga2Zn) 3.42 -0.41 -0.17", "Zn 68 (4 O) 3.45 -0.17 0.30", "Zn 65 (4 O) 3.48 -0.44 -0.88", "O 96 (Ga3) 3.62 -0.33 0.00", "Ga 34 (5 O, was 4 O) 3.77 0.06 0.38", "O 130 (Ga2Zn) 3.78 -0.51 0.00", "Ga 15 (5 O) 3.86 0.05 -0.11", "Ga 5 (4 O, was 5 O) 3.95 -0.12 0.28", "Ga 55 (4 O) 4.00 0.13 0.37"]}, "initial-state_shifts_in_r²SCAN_of_the_cell's_101_O": {"mean_change_from_the_perfect_film_of_the_12_within_4_Å_eV": 0.06, "greatest_eV": {"here": 0.91, "at_the_same_sites_in_the_perfect_film": 0.9}, "number_over_+0.8_eV": {"here": 3, "at_the_same_sites_in_the_perfect_film": 2}}, "mean_seconds_for_one_hole_on_16_vCPUs,_with_the_last_two_starting_from_r²SCAN's_orbitals": {"the start in PBEsol": 300, "r²SCAN": 349, "LAK": 378, "HSE06": 3032}, "run_times": ["r²SCAN ground state, with core levels and field gradients, in VASP, 2 runs (173 to 174 atoms): 518 to 838 s each on 16 vCPUs (AMD EPYC, Intel Xeon).", "single points with a core hole in r²SCAN, then LAK, then HSE06, in VASP, 3 runs (173 atoms): 3,130 to 5,040 s each on 16 vCPUs (AMD EPYC, Intel Xeon).", "LAK ground state, with core levels and field gradients, in VASP (173 atoms): 608 s on 16 vCPUs (AMD EPYC).", "HSE06 ground state, with core levels and field gradients, in VASP (173 atoms): 4,109 s on 16 vCPUs (AMD EPYC)."]}